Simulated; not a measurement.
{"formula": "Sr3PbNiO6", "space_group": "R-3c", "property": "magnetic ground state among collinear orders", "method": {"name": "r²SCAN+U (U = 2.4 eV on Ni)", "program": "dft", "known_error": "On oxides and halides with a U in our tests, it told rightly whether a magnet has a net moment or is an antiferromagnet in 158 of 184, missed measured ordered moments by 0.3 μB on average, and gave an order to 10 of 11 that really have none. Its competing phases and elements may have used one too. Put on one zero, their energies agreed within 0.13 meV per atom in nine of ten, but about one magnetic run in fifty ended in another state."}, "notes": ["The moments are spins alone, and a site's is that within a sphere whose radius is about 0.4 of its atom's shortest bond.", "The values with spin–orbit coupling rest on a further run, with no atom moved and the spins started along c. All the others leave it out.", "In our tests on oxides of divalent Mn or Ni, the gap in r²SCAN with a U was mostly too narrow, by up to 1.8 eV."], "caution": "Some of these results are doubtful; see the notes after them.", "values": {"magnetic_order": "antiferromagnetic", "kind_of_order_is_decided_in_this_method": true, "net_moment_μB_per_formula_unit": 0.0, "site_moments_μB": {"Ni": [1.66, -1.66], "O": [0.05, -0.05]}, "with_spin_orbit": {"sizes_of_spin_moments_μB": {"Ni": 1.66}}, "without_it_on_the_same_k_points": {"sizes_of_spin_moments_μB": {"Ni": 1.66}}, "list_of_orders": [{"order": "the ground state's order (spins opposed in all of the Ni–Ni pairs at 5.68 Å, 1/3 at 5.92 Å and 2/3 at 6.77 Å)", "energy_meV_per_magnetic_atom": -1.1}, {"order": "spins opposed in all of the Ni–Ni pairs at 5.68 Å, all at 5.92 Å and none at 6.77 Å", "energy_meV_per_magnetic_atom": -0.7}, {"order": "spins opposed in half of the Ni–Ni pairs at 5.68 Å, half at 5.92 Å and all at 6.77 Å", "energy_meV_per_magnetic_atom": -0.7}, {"order": "spins opposed in half of the Ni–Ni pairs at 5.68 Å, half at 5.92 Å and 1/3 at 6.77 Å", "energy_meV_per_magnetic_atom": -0.5}, {"order": "parallel spins", "energy_meV_per_magnetic_atom": 0}]}, "structure": {"cell": {"a": 9.711, "c": 11.369}, "sites": [["Sr", "18e", 0.3723, 0, 0.25], ["Pb", "6a", 0, 0, 0.25], ["Ni", "6b", 0, 0, 0], ["O", "36f", 0.0202, 0.1766, 0.3836]], "relaxed_in": "r²SCAN+U (U = 2.4 eV on Ni)", "starting_structure": "a calculated one from the Materials Project"}, "ground_state": {"method": "r²SCAN+U", "program": "dft", "energy_above_hull_meV_per_atom": 0}, "notes_on_the_results": {"notes": ["By their coarse meshes of k-points, the list's energies can be several meV off.", "Spins are opposed in all of the Ni–Ni pairs at 5.68 Å and in 1/3 at 5.92 Å. The spins form alternating (012) layers, 4.7 Å apart.", "This is the lowest state found from seven collinear starts. The list's distances and energies, per Ni, are from rougher runs with fewer k-points, on the structure relaxed from parallel spins. With the full k-points, and relaxed only where that promised a gain, this state lies 1.0 meV per Ni below parallel spins. Relaxing this order promised next to no gain, so its structure is the one to which the parallel start relaxed. The list leaves out further states, from −0.1 up."]}}